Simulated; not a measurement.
{"formula": "Zn2PdF6", "space_group": "P-31m", "property": "lattice thermal conductivity", "of": {"temperature_K": 300}, "method": {"name": "the phonons' Boltzmann equation with three-phonon, four-phonon and isotope scattering but none by spins, and wave-like tunnelling between branches, on forces from r²SCAN", "program": "The DFT code, phono3py 4.13 and FourPhonon 1.3, with our own scripts for the force constants", "known_error": "In our test of r²SCAN near 300 K on 44 crystals that are bonded in three dimensions, it lay typically 13% above single crystals' measured values and 50% above polycrystals', and one in ten was off by a factor of 2. None of those was a metal or a magnet, or held hydrogen."}, "notes": ["The crystal is taken as perfectly ordered, and any mixing of its elements on one kind of site, as in a solid solution, would usually lower the conductivity, and greatly if their masses differ widely.", "The conductivity is a mean over directions, for the perfect lattice as it is at 0 K, whether or not that survives to this temperature.", "The force constants were fitted to the forces in 52 randomly displaced supercells, with Born charges found by perturbation theory with PBEsol+U, on the crystal as relaxed in that, with a U of 3.5 eV on Pd.", "The forces are those of the antiferromagnetic state that was calculated, at 0 K. Heat that the spins carry is left out, and so is their scattering of phonons. That scattering would lower the lattice's part, above all where the spins are disordered. In our test at 300 K, MnF₂, MnO and MnTe, and NiO and Fe₂O₃ with a U, came out at 0.7 to 1.4 times their measured conductivities, but Cr₂O₃ at 3.4 times.", "The strongest bonds set the cubic forces' share, which says little of a loosely held atom.", "The carriers' medians are weighted by the heat that each mode carries, and that of the free path needn't be the product of the other two. These medians follow whichever modes still carry the heat, so more scattering can raise them.", "Branches are counted from the lowest at each wavevector.", "The phonons' mesh has 1,331 wavevectors, and a listed mode's share of the heat is that of all its equivalent wavevectors together. The modes nearest Γ also stand for the longer waves that the mesh misses, so their shares, and those of the lowest frequencies, depend on the mesh.", "Tunnelling between branches is in the conductivity, and is left out of the shares of the heat and of the medians.", "The heat capacity and the diffusivity too are the vibrations' alone.", "Wavevectors q are in the reciprocal axes of the conventional cell.", "The remaining notes are on the crystal's structure and ground state.", "r²SCAN can choose the wrong magnetic order, or give one to a crystal that really has none."], "caution": "The crystal's structure or ground state is in some doubt; see the notes after the results.", "structure": {"cell": {"a": 5.255, "c": 4.594}, "sites": [["Zn", "2c", "1/3", "2/3", 0], ["Pd", "1b", 0, 0, 0.5], ["F", "6k", 0.3473, 0, 0.234]], "relaxed_in": "r²SCAN", "starting_structure": "a calculated one from the Alexandria database"}, "values": {"conductivity_W_per_m_K": 6.3, "conductivity_by_axis_W_per_m_K": {"a": 6.7, "b": 6.7, "c": 5.7}, "isotopically_pure_conductivity_W_per_m_K": 6.4, "conductivity_in_100_nm_grains_W_per_m_K": 4.3, "conductivity_by_axis_within_one_100_nm_grain_W_per_m_K": {"a": 4.6, "b": 4.6, "c": 3.9}, "frequency_below_which_heat_is_carried_in_100_nm_grains_cm-1": {"50%": 71, "90%": 178}, "percent_of_heat_by_the_lowest_three_branches_in_100_nm_grains": 66, "lattice_thermal_diffusivity_mm2_per_s": 2.1, "isochoric_heat_capacity_MJ_per_m3_K": 2.95, "heat_carriers": {"median_free_path_nm": 33, "median_speed_km_per_s": 2.4, "median_lifetime_ps": 12, "percent_of_heat_capacity_that_carries_half_the_heat": 1.1}, "frequency_below_which_heat_is_carried_cm-1": {"50%": 55, "90%": 150}, "percent_of_heat_by_frequency_cm-1": {"0 to 25": 13, "25 to 50": 29, "50 to 75": 26, "75 to 100": 10, "100 to 125": 8, "125 to 150": 5, "150 to 175": 3, "175 to 200": 1, "200 to 225": 1, "over 225": 4}, "percent_of_heat_by_branch": {"1": 31, "2": 25, "3": 20, "4": 6, "5": 3, "6": 2, "7 to 27": 12}, "modes_that_carry_the_most_heat": [{"branch": 3, "at": "q = (1/11, 0, 0)", "equivalent_wavevectors": 6, "frequency_cm-1": 36, "speed_km_per_s": 5.4, "lifetime_ps": 37, "percent_of_heat": 5.4}, {"branch": 1, "at": "q = (1/11, 0, 1/11)", "equivalent_wavevectors": 12, "frequency_cm-1": 19, "speed_km_per_s": 2.1, "lifetime_ps": 100, "percent_of_heat": 4.2}, {"branch": 2, "at": "q = (1/11, 0, 1/11)", "equivalent_wavevectors": 12, "frequency_cm-1": 26, "speed_km_per_s": 3.1, "lifetime_ps": 46, "percent_of_heat": 4.0}, {"branch": 3, "at": "q = (1/11, 0, 1/11)", "equivalent_wavevectors": 12, "frequency_cm-1": 50, "speed_km_per_s": 5.2, "lifetime_ps": 15, "percent_of_heat": 3.7}, {"branch": 1, "at": "q = (1/11, 0, 0)", "equivalent_wavevectors": 6, "frequency_cm-1": 15, "speed_km_per_s": 2.3, "lifetime_ps": 120, "percent_of_heat": 3.2}, {"branch": 2, "at": "q = (1/11, 0, 0)", "equivalent_wavevectors": 6, "frequency_cm-1": 21, "speed_km_per_s": 3.1, "lifetime_ps": 64, "percent_of_heat": 3.1}, {"branch": 3, "at": "q = (0, 0, 1/11)", "equivalent_wavevectors": 2, "frequency_cm-1": 28, "speed_km_per_s": 4.2, "lifetime_ps": 56, "percent_of_heat": 1.9}, {"branch": 1, "at": "q = (1/11, 0, 2/11)", "equivalent_wavevectors": 12, "frequency_cm-1": 32, "speed_km_per_s": 2.7, "lifetime_ps": 31, "percent_of_heat": 1.6}], "heat_capacity_weighted_anharmonic_linewidth_percent_of_frequency": 2.7, "cubic_forces_at_classical_thermal_displacements_percent_of_harmonic": 21, "four_phonon_percent_of_heat_carrying_phonons_scattering": 8, "tunnelling_percent_of_conductivity": 5}, "ground_state": {"method": "r²SCAN", "program": "dft", "energy_above_hull_meV_per_atom": 23, "magnetic_order": "antiferromagnetic"}, "notes_on_the_results": {"notes": ["The conductivity would be 9% higher without four-phonon scattering, and unchanged in the relaxation-time approximation.", "Our own correction for the longest sound waves, which phono3py's mesh samples poorly, gives 11% of the conductivity.", "The grains' walls are taken to scatter every phonon. The conductivity in grains includes 0.34 W/(m K) of tunnelling, which was calculated again with the walls' scattering added to the modes' widths. The values by axis within one grain include tunnelling.", "Tunnelling isn't calculated again for the mean values without four-phonon scattering and with one isotope of each element, but is held at 0.34 W/(m K).", "By the fitted force constants, the lowest optical mode at Γ is 86 cm⁻¹, moving the atoms mostly along c, with 88% of its kinetic energy on Zn and 12% on F; and the lowest mode of the waves that double the cell, at L, is 65 cm⁻¹, with 42% of its kinetic energy on Pd, 42% on Zn and 16% on F. A mode can be low because its atoms are heavy, so these shares needn't show which atom is held most loosely.", "A separate calculation of its harmonic spectrum, by frozen waves, found no imaginary mode at its own wavevectors.", "The remaining notes are on the crystal's structure and ground state.", "Without a U, the gap in r²SCAN of a compound with moments on an open d shell can be several times too narrow."]}, "run_times": {"this_property": ["Drawing of randomly displaced supercells: 2 s on 4 vCPUs (AMD EPYC).", "r²SCAN single point, 56 runs (spin-polarised): from 10 s (54 atoms, 6 k-points) to 55 s (90 atoms, 4 k-points) on 16 vCPUs, summing to 22 min.", "PBEsol+U single point, 2 runs (18 atoms, spin-polarised): 9 s (48 k-points) and 16 s (196 k-points) on 4 vCPUs (AMD EPYC).", "PBEsol+U relaxation (18 atoms, 48 k-points, spin-polarised, 4 steps): 12 s on 4 vCPUs (AMD EPYC).", "PBEsol+U single point with band energies, 2 runs (18 atoms, 196 k-points, spin-polarised): 11 s (bands at 33 k-points) and 13 s (bands at 52 k-points) on 16 vCPUs.", "PBEsol+U single point with band energies (18 atoms, 196 k-points, bands at 12 k-points, spin-polarised): 17 s on 4 vCPUs (AMD EPYC).", "PBEsol+U DFPT permittivity and Born charges with their ground state (18 atoms, 75 k-points, further k-points of its own for the field's response, spin-polarised): 15 s on 16 vCPUs (AMD EPYC).", "phono3py and FourPhonon, phonon Boltzmann transport with three-phonon scattering and randomly sampled four-phonon processes, after a fit of force constants to given forces (9 atoms, 1,331 three-phonon q-points): 4.3 min on 16 vCPUs (AMD EPYC).", "Together these used 7.3 vCPU-hours."]}}